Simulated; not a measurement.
{"formula": "Ca4HgBr8", "space_group": "C2/m", "property": "refractive index and optical absorption", "method": {"name": "r²SCAN+rVV10 by independent particles, moved to HSE06's gap, without excitons, local fields, phonons or spin–orbit coupling", "program": "dft", "known_error": "In our tests on 54 crystals with direct gaps over 1.2 eV, it missed the refractive index measured below the gap by 3% on average, while Abbe numbers were about a quarter too high, and absorption near the edge was often only half the measured."}, "notes": ["If p, d or f levels of Hg form a band edge, spin–orbit coupling mixes them, which can brighten a weak or forbidden transition, though not one that parity forbids, and can shrink the spread between polarisations.", "The onsets rest on HSE06's gap, which is too narrow in such halides, and leave out excitons, which lower a real edge and so take back part of that error. In our tests on five, that gap lay from 1.5 eV under the measured edge of absorption to 0.3 above it.", "Coordinates of k are in the reciprocal axes of the conventional cell.", "The remaining notes are on the crystal's structure and ground state.", "The gap of a halide in r²SCAN+rVV10 is typically 25 to 35% too narrow, by our tests."], "values": {"refractive_index_at_long_wavelengths": 1.81, "electronic_permittivity": 3.26, "refractive_index_at_589_nm": 1.85, "refractive_index_at_589_nm_by_polarisation": {"at 25° from a": 1.84, "at 14° from c": 1.84, "along b": 1.86}, "birefringence_at_long_wavelengths": 0.019, "birefringence_at_589_nm": 0.023, "abbe_number": 28, "onset_of_direct_absorption_at_1_per_μm_eV": 4.48, "onset_above_band_gap_eV": 0.19, "onset_of_direct_absorption_at_10_per_μm_eV": 4.92, "direct_absorption_at_589_nm_per_μm": 0, "efficiency_of_an_ideal_solar_cell_0.5_μm_thick_by_direct_absorption_percent": 0.0}, "structure": {"cell": {"a": 19.787, "b": 4.234, "c": 13.395, "beta": 129.04}, "sites": [["Ca", "4i", 0.1433, 0, 0.4579], ["Ca", "4i", 0.3379, 0, 0.1724], ["Hg", "2a", 0, 0, 0], ["Br", "4i", 0.0403, 0, 0.755], ["Br", "4i", 0.2881, 0, 0.9175], ["Br", "4i", 0.3303, 0, 0.661], ["Br", "4i", 0.3781, 0, 0.4192]], "relaxed_in": "r²SCAN+rVV10", "starting_structure": "a calculated one from the Alexandria database"}, "ground_state": {"method": "r²SCAN+rVV10", "program": "dft", "energy_above_hull_meV_per_atom": 37, "magnetic_order": "none"}, "notes_on_the_results": {"notes": ["Every transition is moved up by 0.51 eV, which makes the least direct gap 4.45 eV, as in HSE06. The band gap in HSE06 is 4.29 eV, and without phonons nothing is absorbed between the two.", "The transition across r²SCAN+rVV10's least direct gap, at the zone-boundary point k = (0.5, 0.5, 0), is forbidden or nearly so: its Kane energy 2|p|²/m is under 0.01 eV. The first transition at that point whose mean Kane energy is 1 eV or more lies 0.14 eV higher.", "Some polarisation reaches 1 per μm at 4.46 eV, and at 4.70 eV all of them do, a spread of 0.24 eV. The first polarisation lies along b and the last at 18° from a, 90° apart.", "Up to 11 eV, the mean ε₂, smoothed by 0.1 eV, has peaks of 0.82 at 5.0 eV, 5.3 at 6.8 eV and 4.7 at 9.0 eV."]}, "run_times": {"this_property": ["HSE06 single point with band energies (13 atoms, 24 k-points, bands at 4 k-points): 30 s on 16 vCPUs (Intel Xeon).", "r²SCAN+rVV10 single point with independent-particle optics (13 atoms, 48 k-points, 153 bands, k·p interpolation between the k-points): 2.4 min on 4 vCPUs (Intel Xeon).", "r²SCAN+rVV10 single point with independent-particle optics (13 atoms, 48 k-points, 1 k-point for the optics, 56 empty bands): 70 s on 4 vCPUs (Intel Xeon).", "Together these used 22 vCPU-minutes."]}}